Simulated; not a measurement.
{"series": "Selective deposition: each precursor on β-Si₃N₄(0001) with 6.0 Si–H and 6.0 NH per nm²", "what_changes": "the precursor", "about": "These values are gathered from the members' own records, and the series may have further members that aren't given here. A pair of members is compared in the methods that have both. The methods disagree on it if two put it in opposite orders, each by more than any stated margin, and it's otherwise too close to tell if one is within that margin. Signs are counted likewise. A percentage is null where the mean size is within the margin. Agreement between methods doesn't show that they're right.", "quantities": [{"quantity": "the whole molecule's adsorption energy, in eV", "methods_and_checks": ["Plane-wave PAW DFT on slabs in the DFT code. Learned potentials proposed the structures, r²SCAN+rVV10 converged them, and any other method is a single point on those. Energies have no zero-point terms. The fastest of the searched reactions is taken for each member, by transition-state theory at 250 °C and 10 Pa, so its sort can change along the series. No rate can exceed the gas's collisions with a site. A star marks what is bound to the surface, and an amorphous face is one small patch, whose sites may not be typical. A product can fall back until its by-product leaves, or until a further step uses it up, which is assumed to take a second. An H atom that splits off an arriving molecule on a metal is assumed not to return. This method's transition states missed our check against measurements: r²SCAN+rVV10 put 18 of 19, mostly of small molecules on silicon and metals, lower against the gas than experiments do, and was off by 0.38 eV on average (76% of their mean size, or 3.7 decades in a rate at 250 °C), and rev-vdW-DF2 by 0.30 eV (59%). A second check judged r²SCAN+rVV10's mean errors by pass marks that we fixed beforehand. Its measurements are mostly of small molecules, and its desorptions mostly of weakly bound ones, near 200 K. The 55 free-energy barriers to desorption from metals were 22% off, mostly too high, which passes, but is no better than guessing one value for all (rev-vdW-DF2 was 30% off, mostly too low, and misses). Without Au and Ag r²SCAN+rVV10's error is 32%, which would miss. The 31 on bare oxides and graphite were 18% off, which passes (rev-vdW-DF2 was 29% off, and misses). The 20 prefactors of desorption were 1.5 decades off, mostly too high, which only just passes, but is no better than guessing one value for all. The 16 free-energy barriers to a first reaction on metals were 26% off, mostly too low, which misses (rev-vdW-DF2 was 26% off, mostly too low, and misses). The 14 free-energy barriers to a layer's decomposition on metals were 51% off, mostly too high, which misses, and is no better than guessing one value for all (rev-vdW-DF2 was 50% off, and misses). The worst was four times too high, in a perfect layer that left its fragments no free site, and 3 more layers gave no value. The 10 chances that a precursor reacts at a collision were 4.2 decades off, too high in 8, which misses, and is no better than guessing one value for all (rev-vdW-DF2 was 4.0 decades off, too high in 8, and misses). About half of those references are our estimates from the dose that saturates a face, whereas the calculation is for its best site. The 12 chances that H₂ or CH₄ reacts at a collision with a metal were 1.6 decades off, too high in 12, which passes (rev-vdW-DF2 was 1.0 decades off, too high in 10, and passes). The 43 full layers' densities were 27% off, which misses. On metals the outcome was right for 42 of 43 molecules that react on heating, and 18 of 27 that leave whole, which misses. Another 5 of its slowest cases hadn't ended. No rate was checked for a precursor of Mo, Ru or Hf, on a native oxide, or for any precursor on a layer. These are calculated steps on ideal slabs, and no forecast of whether or where a film grows, even where the methods agree. A rule that we built on such steps called 22 of 50 published cases of selective deposition rightly (44%), where always saying “no selectivity” gets 25."], "members": [{"member": "Hf(NMe₂)₄ [tetrakis(dimethylamido)hafnium]", "r²SCAN+rVV10": -0.84, "rev-vdW-DF2": -0.65, "optB88-vdW": -0.96, "HSE06-D3(BJ)": -0.99, "ωB97M-V": -1.02}, {"member": "HfCl₄ [hafnium tetrachloride]", "r²SCAN+rVV10": -0.66, "rev-vdW-DF2": -0.56, "optB88-vdW": -0.73, "HSE06-D3(BJ)": -0.89, "ωB97M-V": -0.74}, {"member": "HfCp(NMe₂)₃ [(cyclopentadienyl)tris(dimethylamido)hafnium]", "r²SCAN+rVV10": -0.77, "rev-vdW-DF2": -0.67, "optB88-vdW": -0.93, "HSE06-D3(BJ)": -0.92, "ωB97M-V": -0.91}, {"member": "Mo(CO)₆ [hexacarbonylmolybdenum]", "r²SCAN+rVV10": -0.47, "rev-vdW-DF2": -0.38, "optB88-vdW": -0.57, "HSE06-D3(BJ)": -0.59, "ωB97M-V": -0.54}, {"member": "MoCl₅ [molybdenum pentachloride]", "note": "No bound state of the whole molecule is given."}, {"member": "MoF₆ [molybdenum hexafluoride]", "note": "No bound state of the whole molecule is given."}, {"member": "Ru(EtCp)₂ [bis(ethylcyclopentadienyl)ruthenium]", "r²SCAN+rVV10": -0.75, "rev-vdW-DF2": -0.68, "optB88-vdW": -0.93, "HSE06-D3(BJ)": -0.93, "ωB97M-V": -0.89}, {"member": "Ru(dmbd)(CO)₃ [tricarbonyl(2,3-dimethylbutadiene)ruthenium]", "note": "D3's coefficients for Ru switch near these structures, by a step of about 0.13 eV for each such atom, so HSE06-D3(BJ)'s values are less sure.", "r²SCAN+rVV10": -0.63, "rev-vdW-DF2": -0.54, "optB88-vdW": -0.76, "HSE06-D3(BJ)": -0.73, "ωB97M-V": -0.71}, {"member": "RuCp₂ [bis(cyclopentadienyl)ruthenium]", "r²SCAN+rVV10": -0.63, "rev-vdW-DF2": -0.55, "optB88-vdW": -0.73, "HSE06-D3(BJ)": -0.77, "ωB97M-V": -0.75}, {"member": "RuO₄ [ruthenium tetroxide]", "note": "In r²SCAN+rVV10 the bound molecule closes the slab's gap, so part of an electron has probably moved between them, and the binding may depend more than usual on the cell and the functional. D3's coefficients for Ru switch near these structures, by a step of about 0.09 eV for each such atom, so HSE06-D3(BJ)'s values are less sure.", "r²SCAN+rVV10": -0.55, "rev-vdW-DF2": -0.46, "optB88-vdW": -0.57, "HSE06-D3(BJ)": -0.53}]}, {"quantity": "the energy of the fastest reaction's top, from the reactants, in eV", "methods_and_checks": ["Plane-wave PAW DFT on slabs in the DFT code. Learned potentials proposed the structures, r²SCAN+rVV10 converged them, and any other method is a single point on those. Energies have no zero-point terms. The fastest of the searched reactions is taken for each member, by transition-state theory at 250 °C and 10 Pa, so its sort can change along the series. No rate can exceed the gas's collisions with a site. A star marks what is bound to the surface, and an amorphous face is one small patch, whose sites may not be typical. A product can fall back until its by-product leaves, or until a further step uses it up, which is assumed to take a second. An H atom that splits off an arriving molecule on a metal is assumed not to return. This method's transition states missed our check against measurements: r²SCAN+rVV10 put 18 of 19, mostly of small molecules on silicon and metals, lower against the gas than experiments do, and was off by 0.38 eV on average (76% of their mean size, or 3.7 decades in a rate at 250 °C), and rev-vdW-DF2 by 0.30 eV (59%). A second check judged r²SCAN+rVV10's mean errors by pass marks that we fixed beforehand. Its measurements are mostly of small molecules, and its desorptions mostly of weakly bound ones, near 200 K. The 55 free-energy barriers to desorption from metals were 22% off, mostly too high, which passes, but is no better than guessing one value for all (rev-vdW-DF2 was 30% off, mostly too low, and misses). Without Au and Ag r²SCAN+rVV10's error is 32%, which would miss. The 31 on bare oxides and graphite were 18% off, which passes (rev-vdW-DF2 was 29% off, and misses). The 20 prefactors of desorption were 1.5 decades off, mostly too high, which only just passes, but is no better than guessing one value for all. The 16 free-energy barriers to a first reaction on metals were 26% off, mostly too low, which misses (rev-vdW-DF2 was 26% off, mostly too low, and misses). The 14 free-energy barriers to a layer's decomposition on metals were 51% off, mostly too high, which misses, and is no better than guessing one value for all (rev-vdW-DF2 was 50% off, and misses). The worst was four times too high, in a perfect layer that left its fragments no free site, and 3 more layers gave no value. The 10 chances that a precursor reacts at a collision were 4.2 decades off, too high in 8, which misses, and is no better than guessing one value for all (rev-vdW-DF2 was 4.0 decades off, too high in 8, and misses). About half of those references are our estimates from the dose that saturates a face, whereas the calculation is for its best site. The 12 chances that H₂ or CH₄ reacts at a collision with a metal were 1.6 decades off, too high in 12, which passes (rev-vdW-DF2 was 1.0 decades off, too high in 10, and passes). The 43 full layers' densities were 27% off, which misses. On metals the outcome was right for 42 of 43 molecules that react on heating, and 18 of 27 that leave whole, which misses. Another 5 of its slowest cases hadn't ended. No rate was checked for a precursor of Mo, Ru or Hf, on a native oxide, or for any precursor on a layer. These are calculated steps on ideal slabs, and no forecast of whether or where a film grows, even where the methods agree. A rule that we built on such steps called 22 of 50 published cases of selective deposition rightly (44%), where always saying “no selectivity” gets 25."], "members": [{"member": "Hf(NMe₂)₄ [tetrakis(dimethylamido)hafnium]", "note": "N–H* + Hf(NMe₂)₄ → N–Hf(NMe₂)₃* + HNMe₂.", "r²SCAN+rVV10": 0.14, "rev-vdW-DF2": 0.34, "optB88-vdW": 0.07, "HSE06-D3(BJ)": -0.07, "ωB97M-V": -0.13}, {"member": "HfCl₄ [hafnium tetrachloride]", "note": "Si–H* + HfCl₄ → Si–Cl* + HfHCl₃.", "r²SCAN+rVV10": 0.92, "rev-vdW-DF2": 0.99, "optB88-vdW": 0.9, "HSE06-D3(BJ)": 0.64, "ωB97M-V": 0.87}, {"member": "HfCp(NMe₂)₃ [(cyclopentadienyl)tris(dimethylamido)hafnium]", "note": "N–H* + HfCp(NMe₂)₃ → N–Hf(C₅H₅)(NMe₂)₂* + HNMe₂.", "r²SCAN+rVV10": 0.74, "rev-vdW-DF2": 0.91, "optB88-vdW": 0.61, "HSE06-D3(BJ)": 0.55, "ωB97M-V": 0.57}, {"member": "MoCl₅ [molybdenum pentachloride]", "note": "Si–H* + MoCl₅ → Si–Cl* + MoHCl₄.", "r²SCAN+rVV10": 0.3, "rev-vdW-DF2": 0.41, "optB88-vdW": 0.3, "HSE06-D3(BJ)": -0.08}, {"member": "MoF₆ [molybdenum hexafluoride]", "note": "Si–H* + MoF₆ → Si–F* + MoHF₅.", "r²SCAN+rVV10": 0.3, "rev-vdW-DF2": 0.48, "optB88-vdW": 0.35, "HSE06-D3(BJ)": 0.39}, {"member": "Ru(EtCp)₂ [bis(ethylcyclopentadienyl)ruthenium]", "note": "Si–H* + Ru(EtCp)₂ → Si–Ru(EtCp)* + EtCpH.", "r²SCAN+rVV10": 1.94, "rev-vdW-DF2": 1.89, "optB88-vdW": 1.66, "HSE06-D3(BJ)": 1.93, "ωB97M-V": 2.29}, {"member": "Ru(dmbd)(CO)₃ [tricarbonyl(2,3-dimethylbutadiene)ruthenium]", "note": "Ru(dmbd)(CO)₃ → Ru(dmbd)(CO)₂* + CO. Another reaction is quicker, but mostly turns back (Si–H* + Ru(dmbd)(CO)₃ → Si–Ru(CO)₃(dmbd·H)*). D3's coefficients for Ru switch near these structures, by a step of about 0.13 eV for each such atom, so HSE06-D3(BJ)'s values are less sure.", "r²SCAN+rVV10": 1.77, "rev-vdW-DF2": 1.82, "optB88-vdW": 1.49, "HSE06-D3(BJ)": 1.45, "ωB97M-V": 1.62}, {"member": "RuCp₂ [bis(cyclopentadienyl)ruthenium]", "note": "Si–H* + RuCp₂ → Si–Ru(C₅H₅)* + CpH.", "r²SCAN+rVV10": 1.99, "rev-vdW-DF2": 1.94, "optB88-vdW": 1.75, "HSE06-D3(BJ)": 1.99, "ωB97M-V": 2.35}, {"member": "RuO₄ [ruthenium tetroxide]", "note": "Si–H* + RuO₄ → Si–(RuO₄·H)*. In r²SCAN+rVV10 the bound molecule closes the slab's gap, so part of an electron has probably moved between them, and the binding may depend more than usual on the cell and the functional. D3's coefficients for Ru switch near these structures, by a step of about 0.09 eV for each such atom, so HSE06-D3(BJ)'s values are less sure.", "r²SCAN+rVV10": -0.18, "rev-vdW-DF2": -0.18, "optB88-vdW": -0.25, "HSE06-D3(BJ)": -0.26}]}, {"quantity": "the fastest reaction's barrier from the bound molecule, in eV", "methods_and_checks": ["Plane-wave PAW DFT on slabs in the DFT code. Learned potentials proposed the structures, r²SCAN+rVV10 converged them, and any other method is a single point on those. Energies have no zero-point terms. The fastest of the searched reactions is taken for each member, by transition-state theory at 250 °C and 10 Pa, so its sort can change along the series. No rate can exceed the gas's collisions with a site. A star marks what is bound to the surface, and an amorphous face is one small patch, whose sites may not be typical. A product can fall back until its by-product leaves, or until a further step uses it up, which is assumed to take a second. An H atom that splits off an arriving molecule on a metal is assumed not to return. This method's transition states missed our check against measurements: r²SCAN+rVV10 put 18 of 19, mostly of small molecules on silicon and metals, lower against the gas than experiments do, and was off by 0.38 eV on average (76% of their mean size, or 3.7 decades in a rate at 250 °C), and rev-vdW-DF2 by 0.30 eV (59%). A second check judged r²SCAN+rVV10's mean errors by pass marks that we fixed beforehand. Its measurements are mostly of small molecules, and its desorptions mostly of weakly bound ones, near 200 K. The 55 free-energy barriers to desorption from metals were 22% off, mostly too high, which passes, but is no better than guessing one value for all (rev-vdW-DF2 was 30% off, mostly too low, and misses). Without Au and Ag r²SCAN+rVV10's error is 32%, which would miss. The 31 on bare oxides and graphite were 18% off, which passes (rev-vdW-DF2 was 29% off, and misses). The 20 prefactors of desorption were 1.5 decades off, mostly too high, which only just passes, but is no better than guessing one value for all. The 16 free-energy barriers to a first reaction on metals were 26% off, mostly too low, which misses (rev-vdW-DF2 was 26% off, mostly too low, and misses). The 14 free-energy barriers to a layer's decomposition on metals were 51% off, mostly too high, which misses, and is no better than guessing one value for all (rev-vdW-DF2 was 50% off, and misses). The worst was four times too high, in a perfect layer that left its fragments no free site, and 3 more layers gave no value. The 10 chances that a precursor reacts at a collision were 4.2 decades off, too high in 8, which misses, and is no better than guessing one value for all (rev-vdW-DF2 was 4.0 decades off, too high in 8, and misses). About half of those references are our estimates from the dose that saturates a face, whereas the calculation is for its best site. The 12 chances that H₂ or CH₄ reacts at a collision with a metal were 1.6 decades off, too high in 12, which passes (rev-vdW-DF2 was 1.0 decades off, too high in 10, and passes). The 43 full layers' densities were 27% off, which misses. On metals the outcome was right for 42 of 43 molecules that react on heating, and 18 of 27 that leave whole, which misses. Another 5 of its slowest cases hadn't ended. No rate was checked for a precursor of Mo, Ru or Hf, on a native oxide, or for any precursor on a layer. These are calculated steps on ideal slabs, and no forecast of whether or where a film grows, even where the methods agree. A rule that we built on such steps called 22 of 50 published cases of selective deposition rightly (44%), where always saying “no selectivity” gets 25."], "members": [{"member": "Hf(NMe₂)₄ [tetrakis(dimethylamido)hafnium]", "note": "N–H* + Hf(NMe₂)₄ → N–Hf(NMe₂)₃* + HNMe₂.", "r²SCAN+rVV10": 0.97, "rev-vdW-DF2": 0.99, "optB88-vdW": 1.04, "HSE06-D3(BJ)": 0.92, "ωB97M-V": 0.9}, {"member": "HfCl₄ [hafnium tetrachloride]", "note": "Si–H* + HfCl₄ → Si–Cl* + HfHCl₃.", "r²SCAN+rVV10": 1.59, "rev-vdW-DF2": 1.56, "optB88-vdW": 1.64, "HSE06-D3(BJ)": 1.53}, {"member": "HfCp(NMe₂)₃ [(cyclopentadienyl)tris(dimethylamido)hafnium]", "note": "N–H* + HfCp(NMe₂)₃ → N–Hf(C₅H₅)(NMe₂)₂* + HNMe₂.", "r²SCAN+rVV10": 1.51, "rev-vdW-DF2": 1.58, "optB88-vdW": 1.53, "HSE06-D3(BJ)": 1.46, "ωB97M-V": 1.49}, {"member": "Ru(EtCp)₂ [bis(ethylcyclopentadienyl)ruthenium]", "note": "Si–H* + Ru(EtCp)₂ → Si–Ru(EtCp)* + EtCpH.", "rev-vdW-DF2": 2.58, "optB88-vdW": 2.59, "HSE06-D3(BJ)": 2.86, "ωB97M-V": 3.18}, {"member": "Ru(dmbd)(CO)₃ [tricarbonyl(2,3-dimethylbutadiene)ruthenium]", "note": "Ru(dmbd)(CO)₃ → Ru(dmbd)(CO)₂* + CO. Another reaction is quicker, but mostly turns back (Si–H* + Ru(dmbd)(CO)₃ → Si–Ru(CO)₃(dmbd·H)*). D3's coefficients for Ru switch near these structures, by a step of about 0.13 eV for each such atom, so HSE06-D3(BJ)'s values are less sure.", "r²SCAN+rVV10": 2.4, "rev-vdW-DF2": 2.36, "optB88-vdW": 2.25, "HSE06-D3(BJ)": 2.18, "ωB97M-V": 2.33}, {"member": "RuCp₂ [bis(cyclopentadienyl)ruthenium]", "note": "Si–H* + RuCp₂ → Si–Ru(C₅H₅)* + CpH.", "r²SCAN+rVV10": 2.62, "rev-vdW-DF2": 2.49, "optB88-vdW": 2.48, "HSE06-D3(BJ)": 2.76, "ωB97M-V": 3.1}, {"member": "RuO₄ [ruthenium tetroxide]", "note": "Si–H* + RuO₄ → Si–(RuO₄·H)*. In r²SCAN+rVV10 the bound molecule closes the slab's gap, so part of an electron has probably moved between them, and the binding may depend more than usual on the cell and the functional. D3's coefficients for Ru switch near these structures, by a step of about 0.09 eV for each such atom, so HSE06-D3(BJ)'s values are less sure.", "r²SCAN+rVV10": 0.37, "rev-vdW-DF2": 0.29, "optB88-vdW": 0.33, "HSE06-D3(BJ)": 0.27}]}, {"quantity": "the fastest reaction's effective free-energy barrier G at 250 °C and 10 Pa, in eV, such that its rate for a site is (kT/h) exp(−G/kT)"}]}